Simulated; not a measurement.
{"formula": "C23H28N2O5", "space_group": "C2", "property": "band gap", "method": {"name": "HSE06, without phonons or spin–orbit coupling, but for the values that name the coupling", "program": "dft", "known_error": "In our tests on crystals of molecules or rare-gas atoms, HSE06's gap was 2 to 4.6 eV narrower than our G₀W₀'s and 3.8 narrower than one measured band gap, though 0.3 above one edge of absorption."}, "notes": ["Coordinates of k are in the reciprocal axes of the conventional cell."], "values": {"band_gap_eV": 4.81, "gap_type": "indirect", "valence_top_at": "zone-boundary point k = (0.5, 0.5, −0.5)", "conduction_bottom_at": "zone-boundary point k = (1, 0, −0.5)", "least_direct_gap_eV": 5.09, "least_direct_gap_at": "zone-boundary point k = (1, 0, −0.5)", "band_gap_with_spin_orbit_eV": 4.81}, "structure": {"cell": {"a": 19.354, "b": 4.746, "c": 13.66, "beta": 125.07}, "sites": [["C", "2a", 0, 0, 0], ["C", "4c", 0.0035, 0.8946, 0.2312], ["C", "4c", 0.039, 0.1976, 0.4052], ["C", "4c", 0.0559, 0.1166, 0.3226], ["C", "4c", 0.066, 0.0106, 0.8939], ["C", "4c", 0.0873, 0.4034, 0.4905], ["C", "4c", 0.1274, 0.2029, 0.8919], ["C", "4c", 0.1225, 0.2476, 0.3275], ["C", "4c", 0.1533, 0.5316, 0.4943], ["C", "4c", 0.1706, 0.4542, 0.4125], ["C", "4c", 0.2159, 0.2646, 0.8277], ["C", "4c", 0.252, 0.0885, 0.7758], ["H", "4c", 0.0121, 0.0942, 0.5974], ["H", "4c", 0.0267, 0.7606, 0.7387], ["H", "4c", 0.0331, 0.3665, 0.9558], ["H", "4c", 0.0431, 0.759, 0.218], ["H", "4c", 0.0738, 0.4636, 0.5544], ["H", "4c", 0.1019, 0.8261, 0.9468], ["H", "4c", 0.1368, 0.1857, 0.2644], ["H", "4c", 0.1912, 0.6915, 0.5607], ["H", "4c", 0.1826, 0.4513, 0.7739], ["H", "4c", 0.2025, 0.0217, 0.685], ["H", "4c", 0.2221, 0.5562, 0.4158], ["H", "4c", 0.2019, 0.713, 0.2276], ["H", "4c", 0.2155, 0.4049, 0.1679], ["H", "4c", 0.236, 0.8325, 0.0814], ["O", "2a", 0, 0.7374, 0], ["O", "4c", 0.1498, 0.4306, 0.9408], ["O", "4c", 0.1555, 0.0913, 0.8313], ["N", "4c", 0.0335, 0.1526, 0.9526]], "relaxed_in": "r²SCAN+rVV10", "starting_structure": "a measured one from the Crystallography Open Database"}, "ground_state": {"method": "r²SCAN+rVV10", "program": "dft", "energy_above_hull_meV_per_atom": 148, "band_gap_eV": 3.95, "magnetic_order": "none"}, "notes_on_the_results": {"notes": ["Spin–orbit coupling doesn't change the gap in r²SCAN on this structure, and so is taken not to change HSE06's.", "The remaining notes are on the crystal's structure and ground state.", "Its volume ends 9% smaller than in the measured structure from which it began. The calculation leaves out thermal and zero-point expansion."]}, "run_times": {"this_property": ["HSE06 single point with band energies (58 atoms, 16 k-points, bands at 6 k-points): 43 s on 16 vCPUs (AMD EPYC).", "r²SCAN single point, 2 runs (58 atoms): 8 s (20 k-points) and 24 s (81 k-points) on 16 vCPUs.", "r²SCAN single point with band energies, 2 runs (58 atoms, 20 k-points): 14 s (bands at 21 k-points) and 33 s (bands at 63 k-points) on 16 vCPUs.", "r²SCAN+SOC single point with band energies (58 atoms, 20 k-points, with a search for the band edges over many further k-points): 91 s on 16 vCPUs (AMD EPYC).", "Together these used 57 vCPU-minutes.", "Of these, the runs added for a study of the band edges with spin–orbit coupling (methods run: r²SCAN, r²SCAN+SOC) used 45 vCPU-minutes.", "A calculation may also rest on runs that weren't added for it."]}}